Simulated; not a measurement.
{"formula": "VFeNiRu", "space_group": "Pmmm", "property": "plasma frequency and Fermi velocity", "method": {"name": "r²SCAN", "program": "The DFT code and BoltzTraP2 26.3.1", "known_error": "In our tests on 28 metals, its plasma frequencies missed the measured ones by 13% in the median and were mostly too high, most of all in the magnets Fe and FeSn, at 1.7 and 2.6 times the measured."}, "notes": ["BoltzTraP2 interpolated the bands from 637 irreducible k-points. The sums over the Fermi surface are at 300 K, without spin–orbit coupling. The plasma frequency is Drude's, unscreened. All electrons are taken to have one mean free path λ, which isn't calculated. Correlations that make electrons heavier are left out.", "These are the figures of the magnetic order that is given, and can change much with that order.", "The remaining notes are on the crystal's structure and ground state.", "r²SCAN puts the magnetic metals Cr, Fe and Co too low in energy beside many of their compounds, so one that has been made can seem unstable, most of all where that element is among its competing phases.", "r²SCAN can give a metal moments that are too large, or that the real one lacks, and can choose the wrong order."], "structure": {"cell": {"a": 3.534, "b": 3.629, "c": 3.83}, "sites": [["V", "1a", 0, 0, 0], ["Fe", "1g", 0, 0.5, 0.5], ["Ni", "1d", 0.5, 0, 0.5], ["Ru", "1f", 0.5, 0.5, 0]], "relaxed_in": "r²SCAN", "starting_structure": "a calculated one from the Alexandria database"}, "values": {"plasma_frequency_eV": 4.93, "rms_fermi_velocity_1e5_m_per_s": 4.16, "resistivity_times_mean_free_path_1e-16_ohm_m2": 9.05, "lowest_plasma_frequency_eV": 4.64, "highest_plasma_frequency_eV": 5.43, "resistivity_times_mean_free_path_along_best_axis_1e-16_ohm_m2": 6.88, "resistivity_times_mean_free_path_along_worst_axis_1e-16_ohm_m2": 11.0, "spin_polarisation_of_current_percent": -39}, "ground_state": {"method": "r²SCAN", "program": "dft", "energy_above_hull_meV_per_atom": 54, "magnetic_order": "ferrimagnetic"}, "notes_on_the_results": {"notes": ["The plasma frequency is 5.43 eV along c, 4.68 along a and 4.64 along b, with a root mean square of 4.93.", "The resistivity times λ is 6.88 × 10⁻¹⁶ Ω m² along c, 10.5 along a and 11.0 along b, with a harmonic mean of 9.05.", "The mean plasma frequency is 2.71 eV for the majority spin and 4.12 eV for the minority spin, which add in squares. In these sums the two spins have 0.16 and 0.50 states per eV and atom, with root-mean-square velocities of 4.61 and 4.00 × 10⁵ m/s. With one relaxation time, the current's spin polarisation is 39%, in favour of the minority spin."]}, "run_times": {"this_property": ["r²SCAN single point with band energies, 3 runs (4 atoms, 4,056 k-points, spin-polarised): from 14 s (bands at 250 k-points) to 20 s (bands at 637 k-points) on 16 vCPUs (AMD EPYC), summing to 51 s.", "BoltzTraP2, band interpolation and Boltzmann transport, 2 runs (4 atoms, 11 bands): 9 s (250 irreducible k-points) and 11 s (637 irreducible k-points) on 4 vCPUs (AMD EPYC).", "Together these used 15 vCPU-minutes."]}}